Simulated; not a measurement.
{"material": "amorphous Zn₄₉Ge₂₂Hf₁₇Sn₁₂ oxide", "family": "amorphous oxide semiconductors", "design": {"base": "Zn", "second": "Sn", "second_percent": 12, "third": "Ge", "third_percent": 22, "fourth": "Hf", "fourth_percent": 17}, "nominal_atomic_percent": {"Ge": 8.76, "Hf": 6.77, "O": 60.16, "Sn": 4.78, "Zn": 19.52}, "method": "One cell of this glass, which learned potentials quenched from the melt and DFT then relaxed. One cell's values scatter about the glass's. Springs kept the hot anions from pairing. So fast a quench leaves more disorder than a real glass has, and the composition may really crystallise or unmix. VASP then calculated the cells in r²SCAN+rVV10 at one k-point, without spin. A cell counts as relaxed if no force is over 0.15 eV/Å. A learned potential proposes how the ions follow a strain or a field, and directions in which it slides are pinned. That can leave one cell's modulus a fifth too high. The moduli are Voigt's averages, an upper bound. Neighbours are counted within 1.32 times the cation's usual distance to its three nearest anions, and their means are over the cations. The mean bond length averages each kind of bond's median. The formation energy is from the elements' crystals and molecules, whose runs had their own cutoff and k-meshes, with no correction. The electrons' responses are plain r²SCAN's. The spectrum is of independent electrons on a finer mesh, with the empty bands raised by HSE06's shift. Tauc's line is fitted where α is 30,000 to 200,000 per cm, and no gap is given where it ends well below the cells' lowest transitions. The index is at 633 nm, from ε∞ in a finite field, with that spectrum's dispersion.", "check_against_measurements": {"summary": "Against measurements on dense films and bulk glasses of oxides and oxynitrides, this method's mean error, and its root-mean-square error in a change, were: density 1% low and 5% (45 cases); Young's modulus 18% low and 21% (29 cases); index 1% high and 3% (34 cases); dielectric constant κ 3% low and 37% (76 cases); Tauc gap 13% low and 23% (31 cases, and 1 with no value). Over amorphous materials of all sorts, they were 1% high and 2% for 50 bond lengths, and 1% high and 13% for 53 coordination numbers. No formation energy or thermal conductivity was compared.", "properties": {"density": {"bar": "met", "least_change_taken_as_resolved": "12%"}, "Young's modulus": {"bar": "missed, with an error in a change of 21% (23% among films), against a bar of 11% and 64% for predicting no change", "least_change_taken_as_resolved": "26%"}, "refractive index": {"bar": "missed, with an error in a change of 4.1% among films, against a bar of 3.5% and 19% for predicting no change", "least_change_taken_as_resolved": "7%"}, "dielectric constant κ": {"bar": "missed, with an error in a change of 37% (45% among films), against a bar of 15% and 90% for predicting no change", "least_change_taken_as_resolved": "57%"}, "mean bond length": {"bar": "missed, with an error in a change of 2.7% among films, against a bar of 2% and 22% for predicting no change", "least_change_taken_as_resolved": "4%"}, "mean coordination number": {"bar": "missed, with an error in a change of 13% (15% among films), against a bar of 10% and 69% for predicting no change", "least_change_taken_as_resolved": "17%"}}}, "atoms_in_the_cell": {"Ge": 9, "Hf": 7, "O": 62, "Sn": 5, "Zn": 20}, "density_g_per_cm3": 6.637, "youngs_modulus_gpa": 108.278, "mean_coordination": 5.244, "mean_bond_length_angstrom": 2.005, "formation_energy_ev_per_atom": -2.108, "static_dielectric_constant": 15.842, "refractive_index": 2.014, "bulk_modulus_gpa": 116.854, "shear_modulus_gpa": 40.235, "electronic_dielectric_constant": 3.924, "hse06_gap_between_levels_at_gamma_ev": 3.074, "failures": [], "structure_from_the_learned_potential": {"cubic_cell_side_angstrom": 10.629, "positions_angstrom": {"Ge": [[9.292, 0.022, 0.735], [6.189, 10.516, 6.312], [0.48, 0.557, 6.182], [7.011, 6.984, 1.802], [3.554, 3.651, 4.929], [3.757, 0.059, 10.043], [8.452, 0.275, 3.918], [1.903, 6.046, 0.86], [0.971, 0.667, 3.303]], "Hf": [[6.811, 9.001, 9.634], [5.999, 3.382, 7.067], [8.441, 1.589, 8.474], [6.644, 5.436, 4.794], [1.468, 6.408, 8.439], [3.721, 3.503, 9.417], [9.616, 9.166, 7.961]], "O": [[3.009, 1.657, 10.14], [8.963, 8.104, 6.422], [2.08, 4.351, 8.408], [3.304, 10.24, 8.415], [7.167, 10.173, 4.868], [0.1, 0.158, 1.741], [6.175, 9.218, 7.474], [4.708, 4.673, 5.79], [10.515, 5.497, 7.287], [2.703, 6.642, 9.961], [8.19, 1.962, 3.611], [3.275, 4.123, 3.256], [9.93, 3.053, 5.798], [4.282, 2.459, 7.768], [8.031, 10.304, 8.671], [8.746, 9.11, 0.117], [6.306, 8.425, 0.999], [2.845, 7.202, 7.243], [2.926, 4.369, 0.645], [5.334, 3.297, 0.146], [6.046, 5.874, 0.796], [5.972, 4.423, 3.201], [8.322, 1.444, 0.046], [2.514, 1.331, 2.48], [0.412, 6.963, 4.439], [1.999, 4.255, 5.53], [5.667, 1.242, 2.423], [7.292, 3.22, 8.614], [4.505, 9.449, 3.082], [1.645, 9.624, 3.525], [8.166, 10.229, 2.328], [5.509, 0.077, 10.302], [6.767, 1.365, 7.059], [8.113, 7.67, 8.82], [10.559, 10.628, 9.772], [8.489, 5.173, 9.9], [8.708, 5.372, 4.401], [0.419, 2.506, 3.251], [9.996, 3.046, 8.731], [9.036, 4.051, 1.965], [0.41, 5.631, 10.4], [1.415, 1.656, 7.46], [1.718, 1.055, 5.04], [5.045, 4.832, 8.557], [6.946, 3.417, 5.332], [0.786, 9.489, 6.668], [0.697, 2.736, 0.425], [1.094, 7.703, 1.407], [0.272, 7.961, 9.041], [4.334, 2.113, 4.99], [3.015, 7.485, 4.25], [9.593, 0.568, 7.088], [7.237, 5.367, 6.896], [5.212, 7.82, 9.148], [2.911, 9.533, 0.486], [4.509, 10.293, 5.805], [5.646, 7.077, 5.869], [1.091, 5.209, 2.321], [6.538, 7.107, 3.462], [3.505, 6.72, 1.705], [8.734, 6.862, 1.576], [10.112, 0.144, 4.477]], "Sn": [[0.738, 3.582, 7.053], [1.868, 3.203, 2.007], [2.825, 8.511, 2.393], [9.829, 3.991, 0.171], [9.395, 3.52, 3.887]], "Zn": [[8.714, 4.836, 7.979], [6.58, 4.666, 9.954], [3.367, 0.98, 6.852], [9.327, 7.058, 10.308], [9.691, 6.482, 5.707], [4.897, 8.144, 4.5], [4.149, 8.679, 7.695], [1.011, 9.139, 10.568], [6.273, 2.572, 3.684], [4.767, 4.575, 1.748], [2.002, 5.812, 4.087], [6.325, 1.73, 0.634], [4.041, 0.71, 3.598], [7.195, 7.421, 7.053], [1.495, 8.47, 5.174], [1.057, 1.536, 9.518], [6.17, 9.983, 2.163], [10.218, 6.775, 2.728], [4.537, 7.063, 0.06], [4.474, 6.12, 7.192]]}}, "structure_relaxed_by_dft": {"cubic_cell_side_angstrom": 10.627, "positions_angstrom": {"Ge": [[9.29, 0.016, 0.722], [6.197, 10.526, 6.285], [0.486, 0.551, 6.202], [6.982, 7.007, 1.773], [3.549, 3.65, 4.976], [3.777, 0.076, 10.01], [8.459, 0.24, 3.87], [1.911, 6.065, 0.86], [0.963, 0.687, 3.307]], "Hf": [[6.796, 8.993, 9.589], [6.024, 3.38, 7.016], [8.453, 1.599, 8.462], [6.613, 5.485, 4.76], [1.485, 6.393, 8.433], [3.743, 3.502, 9.421], [9.621, 9.173, 8.005]], "O": [[3.016, 1.669, 10.124], [8.962, 8.145, 6.422], [2.078, 4.337, 8.449], [3.317, 10.254, 8.377], [7.162, 10.17, 4.833], [0.077, 0.207, 1.747], [6.163, 9.237, 7.46], [4.747, 4.683, 5.783], [10.494, 5.474, 7.329], [2.738, 6.594, 9.936], [8.181, 1.923, 3.489], [3.257, 4.143, 3.312], [9.915, 2.978, 5.882], [4.302, 2.465, 7.75], [8.007, 10.321, 8.656], [8.735, 9.114, 0.049], [6.262, 8.435, 0.952], [2.858, 7.177, 7.239], [2.937, 4.347, 0.661], [5.349, 3.284, 0.137], [6.033, 5.879, 0.77], [5.968, 4.438, 3.179], [8.334, 1.477, 0.05], [2.509, 1.361, 2.496], [0.369, 6.883, 4.409], [1.998, 4.234, 5.601], [5.646, 1.227, 2.413], [7.338, 3.265, 8.551], [4.483, 9.449, 3.064], [1.629, 9.639, 3.499], [8.153, 10.18, 2.286], [5.539, 0.09, 10.241], [6.781, 1.385, 7.014], [8.12, 7.65, 8.803], [10.566, 10.609, 9.766], [8.487, 5.158, 9.948], [8.724, 5.379, 4.42], [0.406, 2.528, 3.321], [10.037, 2.992, 8.787], [9.198, 4.214, 2.083], [0.41, 5.623, 10.413], [1.425, 1.642, 7.476], [1.743, 1.034, 5.06], [5.077, 4.807, 8.547], [7.033, 3.434, 5.27], [0.779, 9.465, 6.666], [0.692, 2.726, 0.482], [1.175, 7.733, 1.332], [0.288, 7.939, 9.036], [4.377, 2.124, 4.999], [2.975, 7.508, 4.245], [9.598, 0.553, 7.112], [7.218, 5.394, 6.851], [5.22, 7.776, 9.077], [2.96, 9.544, 0.461], [4.516, 10.28, 5.753], [5.628, 7.103, 5.848], [1.126, 5.22, 2.324], [6.522, 7.126, 3.445], [3.538, 6.701, 1.705], [8.709, 6.932, 1.589], [10.104, 0.167, 4.489]], "Sn": [[0.73, 3.561, 7.115], [1.855, 3.229, 2.052], [2.812, 8.503, 2.378], [9.835, 3.98, 0.193], [9.322, 3.449, 4.013]], "Zn": [[8.667, 4.937, 8.011], [6.583, 4.646, 9.959], [3.357, 0.992, 6.82], [9.357, 7.077, 10.351], [9.709, 6.516, 5.76], [4.813, 8.228, 4.568], [4.119, 8.68, 7.661], [1.054, 9.136, 10.544], [6.249, 2.574, 3.656], [4.718, 4.651, 1.761], [2.002, 5.816, 4.107], [6.327, 1.718, 0.636], [4.024, 0.708, 3.605], [7.192, 7.46, 7.012], [1.363, 8.46, 5.096], [1.048, 1.547, 9.546], [6.146, 9.968, 2.157], [9.945, 6.2, 2.837], [4.535, 7.082, 0.032], [4.539, 6.147, 7.245]]}}, "run_times": ["melt and quench on the learned potential PET-MAD-S 1.6 (with VASP's single points, to correct its pressure), 6 runs (100 to 103 atoms): 2,064 to 4,238 s each on 16 vCPUs (AMD EPYC).", "r²SCAN+rVV10 relaxation in VASP, 6 runs (100 to 103 atoms): 745 to 7,053 s each on 16 vCPUs (AMD EPYC, Intel Xeon).", "r²SCAN response to a field in VASP, 4 runs (103 atoms): 2,554 to 3,652 s each on 16 vCPUs (AMD EPYC).", "r²SCAN+rVV10 force constants in VASP, 4 runs (103 atoms): 1,612 to 2,168 s each on 16 vCPUs (AMD EPYC).", "r²SCAN+rVV10 elastic constants in VASP, 6 runs (100 to 103 atoms): 3,389 to 15,531 s each on 16 vCPUs (AMD EPYC, Intel Xeon).", "HSE06 levels in VASP, 4 runs (103 atoms): 240 to 410 s each on 16 vCPUs (AMD EPYC, Intel Xeon).", "r²SCAN optical spectrum in VASP, 4 runs (103 atoms): 1,191 to 2,224 s each on 16 vCPUs (AMD EPYC, Intel Xeon)."]}